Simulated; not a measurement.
{"formula": "Sc3Ru2RhGa3", "space_group": "P-62m", "property": "plasma frequency and Fermi velocity", "method": {"name": "r²SCAN", "program": "The DFT code and BoltzTraP2 26.3.1", "known_error": "In our tests on 28 metals, its plasma frequencies missed the measured ones by 13% in the median and were mostly too high, most of all in the magnets Fe and FeSn, at 1.7 and 2.6 times the measured."}, "notes": ["BoltzTraP2 interpolated the bands from 1960 irreducible k-points. The sums over the Fermi surface are at 300 K, without spin–orbit coupling. The plasma frequency is Drude's, unscreened. All electrons are taken to have one mean free path λ, which isn't calculated. Correlations that make electrons heavier are left out."], "structure": {"cell": {"a": 7.185, "c": 3.328}, "sites": [["Sc", "3f", 0.3916, 0, 0], ["Ru", "2d", "1/3", "2/3", 0.5], ["Rh", "1a", 0, 0, 0], ["Ga", "3g", 0.7237, 0, 0.5]], "relaxed_in": "r²SCAN", "starting_structure": "a calculated one from the Open Quantum Materials Database"}, "values": {"plasma_frequency_eV": 3.19, "rms_fermi_velocity_1e5_m_per_s": 3.35, "resistivity_times_mean_free_path_1e-16_ohm_m2": 18.2, "lowest_plasma_frequency_eV": 3.17, "highest_plasma_frequency_eV": 3.25, "resistivity_times_mean_free_path_along_best_axis_1e-16_ohm_m2": 15.2, "resistivity_times_mean_free_path_along_worst_axis_1e-16_ohm_m2": 20.1}, "ground_state": {"method": "r²SCAN", "program": "dft", "energy_above_hull_meV_per_atom": 68, "magnetic_order": "none"}, "notes_on_the_results": {"notes": ["The plasma frequency is 3.17 eV in the ab plane and 3.25 along c, with a root mean square of 3.19. On their own k-mesh, these sums have 0.57 states per eV and atom at the Fermi level.", "The resistivity times λ is 20.1 × 10⁻¹⁶ Ω m² in the ab plane and 15.2 along c, with a harmonic mean of 18.2."]}, "run_times": {"this_property": ["r²SCAN single point with band energies, 2 runs (9 atoms, 432 k-points): 24 s (bands at 64 k-points) and 33 s (bands at 132 k-points) on 4 vCPUs (AMD EPYC).", "r²SCAN single point with band energies, 8 runs (9 atoms, 432 k-points): from 16 s (bands at 315 k-points) to 33 s (bands at 980 k-points) on 16 vCPUs (AMD EPYC), summing to 3.0 min.", "BoltzTraP2, band interpolation and Boltzmann transport, 5 runs (9 atoms): from 4 s (5 bands, 64 irreducible k-points) to 31 s (6 bands, 1,960 irreducible k-points) on 4 vCPUs (AMD EPYC), summing to 52 s.", "Together these used 56 vCPU-minutes."]}}